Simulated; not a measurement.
{"formula": "MgSe", "space_group": "Fm-3m", "property": "Seebeck coefficient against doping and temperature", "of": {"carriers": "holes"}, "method": {"name": "Boltzmann equation at a constant relaxation time, on HSE06's bands with spin–orbit coupling, as our own script fitted them to its levels and r²SCAN's", "program": "The DFT code and BoltzTraP2 26.3.1"}, "notes": ["BoltzTraP2 interpolated the bands from 182 k-points that symmetry leaves distinct, and misses further points near the edges by about 1 meV.", "Each mass is that of one parabolic band with as many holes and the same conductivity or Seebeck coefficient.", "While one sign of carrier conducts, the coefficient depends on how the relaxation time changes with energy, and not on its length. The second set of values has scattering in proportion to the density of states, which in doped crystals missed measurements by more, nearly always falling short, and sometimes had the wrong sign.", "Doping only moves the Fermi level in the static crystal's bands, which is crude at 10²¹ per cm³. Phonon drag and polarons are left out, and whether the crystal can be so doped or so heated isn't calculated.", "The remaining notes are on the crystal's structure and ground state.", "A real form can lie above another if it is made at high pressure or temperature. DFT can also misrank two forms, as r²SCAN puts rutile above anatase, and hcp Co above bcc.", "The gap in r²SCAN is typically 20 to 30% too narrow, by our tests."], "caution": "Some of these results are doubtful; see the notes after them.", "structure": {"cell": {"a": 5.473}, "sites": [["Mg", "4a", 0, 0, 0], ["Se", "4b", 0.5, 0.5, 0.5]], "relaxed_in": "r²SCAN", "starting_structure": "a measured one from the Crystallography Open Database"}, "values": {"net_doping_per_cm3": [1e+18, 1e+19, 1e+20, 1e+21], "seebeck_coefficient_microvolt_per_K": {"300 K": [550, 354, 174, 63], "600 K": [661, 464, 272, 118], "900 K": [729, 531, 336, 165]}, "seebeck_coefficient_with_scattering_by_density_of_states_microvolt_per_K": {"300 K": [485, 290, 117, 32], "600 K": [587, 390, 201, 67], "900 K": [650, 453, 260, 102]}, "conductivity_over_relaxation_time_1e18_per_ohm_m_s": {"300 K": [0.031, 0.31, 3.0, 27], "600 K": [0.029, 0.29, 2.9, 27], "900 K": [0.028, 0.28, 2.8, 27]}, "fermi_level_below_the_valence_band_top_eV": {"300 K": [-0.1, -0.04, 0.04, 0.19], "600 K": [-0.26, -0.14, -0.01, 0.18], "900 K": [-0.45, -0.27, -0.08, 0.15]}, "conductivity_mass_in_electron_masses": {"300 K": [0.9, 0.9, 0.93, 1.0], "600 K": [0.97, 0.97, 0.98, 1.0], "900 K": [1.0, 1.0, 1.0, 1.1]}, "seebeck_mass_in_electron_masses": {"300 K": [1.6, 1.6, 1.6, 2.1], "600 K": [1.8, 1.8, 1.9, 2.2], "900 K": [2.1, 2.1, 2.1, 2.3]}, "highest_power_factor_over_relaxation_time_1e10_W_per_m_K2_s": {"300 K": 11, "600 K": 38, "900 K": 72}, "doping_at_that_power_factor_per_cm3": {"300 K": 7e+20, "600 K": 1e+21, "900 K": 1e+21}, "seebeck_coefficient_at_that_power_factor_microvolt_per_K": {"300 K": 76, "600 K": 118, "900 K": 165}, "with_a_coefficient_of_at_least_100_microvolt_per_K": {"highest_power_factor_over_relaxation_time_1e10_W_per_m_K2_s": {"300 K": 11}, "doping_at_that_power_factor_per_cm3": {"300 K": 4e+20}, "seebeck_coefficient_at_that_power_factor_microvolt_per_K": {"300 K": 101}}, "gap_of_these_bands_eV": 2.51}, "ground_state": {"method": "r²SCAN", "program": "dft", "energy_above_hull_meV_per_atom": 11, "magnetic_order": "none"}, "notes_on_the_results": {"notes": ["The bands are r²SCAN's, corrected by a fit to HSE06's own levels at 58 k-points. Near the edges the fit misses a point that is left out of it by about 1 meV, on average.", "The bands have a gap of 2.51 eV, against a gap of 2.34 eV in r²SCAN with spin–orbit coupling.", "Within 0.3 eV of their top, the valence bands have maxima at Γ (one valley, shared by 2 bands).", "The highest power factor is sought among the dopings of 10¹⁷ to 10²¹ per cm³ that give the coefficient the carriers' own sign, and leave the Fermi level within 0.5 eV of the gap. At 600 and 900 K it is still rising at one of those limits. At 300 K its coefficient is under 100 μV/K in size, so the carriers' own conduction of heat would leave a poor thermoelectric.", "The remaining notes are on the crystal's structure and ground state.", "The crystal lies 11 meV per atom above another structure of this formula, one from the Materials Project in space group P6_3mc."], "on_the_method": {"known_error": "In our only tests with gaps over 1 eV in r²SCAN, on three oxides and TiCoSb, whose gaps reach 2.2 eV, it fell short of all 14 measured coefficients, typically by a third."}}, "run_times": {"this_property": ["r²SCAN+SOC single point with band energies, 5 runs (2 atoms, 6×6×6 k-mesh): from 5 s (bands at 10 k-points) to 9 s (bands at 102 k-points) on 4 vCPUs (AMD EPYC), summing to 31 s.", "Gaussian-process model of a hybrid's correction to the bands, 3 runs: 1 to 2 s each on 4 vCPUs (AMD EPYC), summing to 4 s.", "HSE06+SOC single point with band energies, 2 runs (2 atoms, 5×5×5 k-mesh, light settings): 12 s (bands at 28 k-points) and 13 s (bands at 20 k-points) on 16 vCPUs (AMD EPYC).", "BoltzTraP2, band interpolation and Boltzmann transport (2 atoms, 4 bands, 182 irreducible k-points): 8 s on 4 vCPUs (AMD EPYC).", "BoltzTraP2, band interpolation and search for valleys (2 atoms, 4 bands, 182 irreducible k-points): 5 s on 4 vCPUs (AMD EPYC).", "Together these used 9.9 vCPU-minutes."]}}